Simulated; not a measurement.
{"material": "amorphous SiO₂/largely crystalline HfO₂ with an oxide layer of 75% Lu and 25% Nb", "family": "dipole layers between amorphous silica and largely crystalline hafnia", "design": {"dopant": "Lu", "codopant": "Nb", "share": 25}, "added_cations_1e14_per_cm2": {"Lu": 5.44, "Nb": 1.81}, "method": "Learned potentials made this structure. NEP89 quenched the two films, and PET-MAD relaxed them, and then, with every mass set to 25 u, melted the middle of the stack at 5000 K, held it at 3200 K for 4.5 ps, cooled it to 1400 K in 9 ps and then to 100 K, and relaxed it. r²SCAN at 500 eV (PAW, Γ point, dipole correction) then relaxed it for up to 12 steps, towards 0.12 eV/Å. Atoms tagged 0 stayed where the potentials put them, and those tagged 2 moved as one body. The undoped stacks' and crystalline oxides' values were calculated beforehand in the DFT code, with the same PAW files. A threshold shift is the vacuum step of a blank, which is the same stack with a layer of HfO₂, less this stack's.", "check_against_measurements": "This method missed its check: for six elements, differences between mean shifts were 0.32 V off, where 0.25 was allowed and predicting no change gives 0.44. That supports a large change's direction, and not its size. The other quantities are unchecked. No measured shift was compared for Lu. No measured shift was compared for Nb.", "limits": "There is no silicon channel, gate metal or fixed charge, and the layer was put at the interface by hand. The potentials have no explicit long-range electrostatics. PET-MAD's energies favour large dipoles more than r²SCAN's do, so it probably exaggerates differences between layers. The slab's free faces can set its gap. The melt's height is fixed by an assumed volume for each oxide, which the added thickness mostly repeats.", "note": "This is one small glass. Its step scatters from glass to glass by 0.6 to 1.2 V, depending on the layer, so only the mean of many is a prediction. A state's shares are as the DFT code divides it among the atoms, and another division would give other shares.", "zero_of_the_shifts": "The blank only adds HfO₂ to HfO₂, which should shift nothing, yet its vacuum step lies 0.26 ± 0.05 V from that of the stack with no layer, for an unknown cause. So the zero of these shifts is unsure by about that much, and those from the blank were mostly more negative than the measured ones. This layer's mean shift is negative from the blank and positive from the stack with no layer, so the calculation doesn't show which way it moves a threshold.", "threshold_shift_of_all_cells_V": {"mean": -0.088, "standard_error": 0.078, "cells": 126, "mean_from_the_stack_with_no_layer": 0.186}, "r2SCAN": {"vacuum_step_hafnia_less_silica_eV": -1.816, "slab_gap_eV": 3.582, "highest_filled_state_shares": {"O": 0.91, "Si": 0.03, "Hf": 0.01, "Lu": 0.05, "Nb": 0.0}, "lowest_empty_state_shares": {"O": 0.36, "Si": 0.0, "Hf": 0.03, "Lu": 0.03, "Nb": 0.59}, "threshold_shift_V": 0.139, "largest_force_left_eV_per_angstrom": 0.102, "dopants": {"Lu": {"effective_coordination_number": 5.47, "oxygen_bond_angstrom": 2.228, "share_of_its_oxygens_on_Si": 0.15, "share_of_its_oxygens_on_Hf": 0.73}, "Nb": {"effective_coordination_number": 5.71, "oxygen_bond_angstrom": 1.966, "share_of_its_oxygens_on_Si": 0.2, "share_of_its_oxygens_on_Hf": 0.4}}, "Si_O_Si_bridges": 45, "oxygens_on_one_Si": 6, "O_O_bonds": 0}, "structure_from_the_learned_potentials": {"cell_angstrom": [10.5, 10.5, 29.0], "elements": "O O O O Si O O Si Si Si O O Si O O O O Si Si O O O O O Si Si O Si O O O O O Si Si Si O Si Si Si Si O O O O O O Si O O O O O O O O O O Si Si Si O O Si O O Si O O O Si O O O Hf O O Hf O O O Hf O O Hf O Hf Hf O O O O Hf Hf Hf O O O Hf Hf O O O O O O O Hf Hf Hf Hf O O Hf Hf O O O O Hf O O Hf Hf O Hf O Hf O O O Hf O O O O O O Hf O O O O O O O O Lu Lu O Lu O O Lu Nb Nb O O O O O O O Lu O Lu", "tags": "0100101111100111011011101001101010000000011100100110101000010000011011102121121212222122211211122112222222111111122211111211211212121212222212111111111111111111111111", "positions_angstrom": [[6.782, 2.084, 7.35], [9.14, 8.485, 10.624], [2.41, 1.189, 8.147], [6.141, 0.869, 5.11], [1.206, 6.509, 12.005], [6.708, 7.78, 6.378], [5.294, 7.269, 12.134], [0.764, 0.791, 12.196], [0.01, 5.31, 9.635], [5.825, 6.357, 10.934], [2.55, 3.083, 11.688], [4.824, 8.987, 5.231], [7.979, 6.825, 6.797], [7.364, 0.492, 12.228], [4.66, 6.036, 9.858], [1.067, 6.351, 10.374], [10.348, 5.186, 8.032], [2.422, 0.427, 9.596], [8.429, 7.32, 9.726], [9.706, 1.882, 7.752], [3.682, 1.022, 10.437], [6.368, 5.025, 11.635], [9.07, 5.882, 10.127], [5.014, 4.557, 7.547], [7.623, 1.27, 10.872], [10.426, 5.354, 6.416], [1.465, 5.712, 5.965], [1.005, 3.573, 11.752], [2.245, 9.371, 9.136], [2.702, 5.34, 8.242], [0.374, 3.864, 10.277], [10.083, 3.88, 5.86], [0.203, 2.322, 12.429], [9.359, 0.531, 8.587], [7.016, 2.098, 5.737], [4.957, 0.007, 5.838], [5.346, 5.989, 5.288], [6.513, 0.741, 8.207], [1.21, 9.049, 7.87], [5.143, 7.518, 5.898], [9.977, 2.309, 6.206], [6.88, 7.237, 10.117], [10.199, 10.086, 12.632], [2.473, 2.431, 15.31], [9.336, 6.486, 5.921], [7.905, 10.429, 8.226], [1.896, 0.519, 13.31], [2.366, 6.455, 7.115], [0.948, 1.643, 5.871], [8.188, 8.486, 13.201], [6.371, 1.09, 9.784], [7.331, 5.355, 6.986], [0.09, 7.529, 12.615], [8.602, 1.874, 5.397], [4.088, 3.501, 9.656], [1.222, 7.476, 7.661], [6.362, 3.542, 5.337], [3.753, 7.246, 6.761], [2.174, 0.802, 6.551], [6.542, 3.526, 12.191], [5.979, 4.816, 6.267], [10.334, 9.829, 8.146], [5.356, 10.391, 7.436], [4.13, 4.898, 8.863], [1.809, 9.721, 6.523], [5.101, 2.72, 12.024], [3.895, 2.564, 10.946], [3.577, 0.885, 5.731], [1.186, 0.663, 10.634], [7.645, 2.862, 11.226], [9.43, 8.632, 12.236], [8.545, 7.534, 8.116], [7.573, 5.524, 22.063], [6.084, 3.947, 19.65], [2.321, 6.643, 22.36], [2.591, 6.773, 20.116], [3.788, 9.505, 18.16], [9.323, 1.392, 22.361], [4.888, 9.732, 13.321], [7.571, 8.05, 21.871], [4.01, 1.762, 18.071], [4.071, 4.059, 23.46], [4.063, 2.803, 21.877], [5.821, 8.016, 23.823], [2.321, 1.394, 22.361], [7.488, 6.492, 18.248], [5.823, 6.642, 22.355], [4.07, 9.308, 23.458], [2.324, 5.209, 23.89], [7.525, 1.406, 18.018], [0.886, 4.74, 19.143], [0.568, 8.05, 21.874], [7.488, 7.941, 19.726], [9.149, 0.121, 17.083], [2.207, 0.384, 18.451], [5.824, 5.208, 23.884], [0.569, 2.8, 21.879], [1.008, 2.202, 18.024], [5.728, 5.508, 18.412], [5.822, 1.392, 22.36], [9.322, 2.764, 23.832], [2.319, 8.016, 23.829], [5.821, 10.456, 23.886], [2.322, 10.458, 23.888], [4.071, 0.277, 22.068], [7.571, 2.8, 21.876], [2.209, 7.378, 16.623], [7.613, 2.489, 19.731], [4.247, 2.854, 19.797], [0.367, 2.968, 19.78], [4.032, 8.206, 19.766], [10.453, 1.13, 15.843], [4.296, 7.004, 17.978], [0.571, 9.305, 23.458], [7.572, 9.304, 23.457], [9.322, 10.455, 23.888], [5.22, 2.095, 15.427], [0.456, 7.136, 18.284], [5.695, 6.766, 20.221], [7.037, 2.831, 15.582], [9.295, 7.02, 20.268], [7.572, 0.275, 22.07], [2.229, 5.976, 18.178], [0.702, 3.008, 16.208], [9.321, 8.013, 23.826], [0.2, 8.534, 19.594], [2.337, 1.837, 20.172], [7.573, 4.058, 23.456], [5.745, 1.499, 20.201], [9.32, 5.207, 23.886], [5.931, 9.224, 19.435], [0.572, 4.056, 23.463], [0.375, 10.157, 18.237], [5.82, 2.767, 23.828], [2.734, 8.902, 14.55], [0.572, 0.273, 22.068], [0.574, 5.522, 22.07], [2.32, 2.767, 23.833], [9.323, 6.641, 22.356], [4.063, 8.052, 21.874], [9.372, 1.547, 20.27], [4.07, 5.526, 22.069], [6.994, 3.503, 13.75], [8.989, 3.892, 19.391], [7.762, 0.965, 15.498], [9.421, 9.182, 15.883], [8.75, 9.225, 18.873], [5.637, 0.241, 17.925], [7.011, 10.013, 13.99], [0.956, 4.978, 12.588], [9.467, 5.522, 18.137], [6.004, 4.263, 16.798], [4.622, 7.326, 15.028], [0.722, 9.819, 14.902], [4.103, 8.016, 13.385], [3.602, 8.531, 16.356], [3.797, 4.466, 18.619], [9.462, 4.022, 16.478], [5.202, 9.832, 16.011], [2.633, 7.1, 12.461], [9.074, 0.948, 10.144], [2.133, 9.404, 19.909], [2.423, 10.33, 16.374], [3.873, 3.433, 16.54], [1.997, 4.595, 16.673], [3.638, 0.698, 14.644]]}, "structure_after_r2SCAN": {"cell_angstrom": [10.5, 10.5, 29.0], "elements": "O O O O Si O O Si Si Si O O Si O O O O Si Si O O O O O Si Si O Si O O O O O Si Si Si O Si Si Si Si O O O O O O Si O O O O O O O O O O Si Si Si O O Si O O Si O O O Si O O O Hf O O Hf O O O Hf O O Hf O Hf Hf O O O O Hf Hf Hf O O O Hf Hf O O O O O O O Hf Hf Hf Hf O O Hf Hf O O O O Hf O O Hf Hf O Hf O Hf O O O Hf O O O O O O Hf O O O O O O O O Lu Lu O Lu O O Lu Nb Nb O O O O O O O Lu O Lu", "tags": "0100101111100111011011101001101010000000011100100110101000010000011011102121121212222122211211122112222222111111122211111211211212121212222212111111111111111111111111", "positions_angstrom": [[6.782, 2.084, 7.35], [9.213, 8.416, 10.493], [2.41, 1.189, 8.147], [6.141, 0.869, 5.11], [1.102, 6.441, 11.994], [6.708, 7.78, 6.378], [5.256, 7.218, 12.138], [0.556, 0.745, 12.078], [-0.081, 5.258, 9.629], [5.804, 6.362, 10.907], [2.436, 3.08, 11.685], [4.824, 8.987, 5.231], [7.979, 6.825, 6.797], [7.289, 0.385, 12.134], [4.642, 6.063, 9.825], [0.95, 6.307, 10.372], [10.348, 5.186, 8.032], [2.367, 0.428, 9.588], [8.391, 7.268, 9.695], [9.706, 1.882, 7.752], [3.591, 1.025, 10.47], [6.337, 4.999, 11.536], [8.959, 5.797, 10.09], [5.014, 4.557, 7.547], [7.564, 1.254, 10.848], [10.426, 5.354, 6.416], [1.465, 5.712, 5.965], [0.877, 3.527, 11.728], [2.238, 9.367, 9.142], [2.702, 5.34, 8.242], [0.286, 3.806, 10.242], [10.083, 3.88, 5.86], [0.047, 2.284, 12.384], [9.359, 0.531, 8.587], [7.016, 2.098, 5.737], [4.957, 0.007, 5.838], [5.346, 5.989, 5.288], [6.513, 0.741, 8.207], [1.21, 9.049, 7.87], [5.143, 7.518, 5.898], [9.977, 2.309, 6.206], [6.85, 7.273, 10.108], [9.972, 10.051, 12.492], [2.008, 2.41, 15.025], [9.336, 6.486, 5.921], [7.905, 10.429, 8.226], [1.672, 0.388, 13.16], [2.366, 6.455, 7.115], [0.948, 1.643, 5.871], [8.038, 8.27, 12.919], [6.317, 1.098, 9.765], [7.331, 5.355, 6.986], [0.071, 7.549, 12.616], [8.602, 1.874, 5.397], [4.018, 3.507, 9.655], [1.222, 7.476, 7.661], [6.362, 3.542, 5.337], [3.753, 7.246, 6.761], [2.174, 0.802, 6.551], [6.44, 3.526, 12.17], [5.979, 4.816, 6.267], [10.334, 9.829, 8.146], [5.356, 10.391, 7.436], [4.13, 4.898, 8.863], [1.809, 9.721, 6.523], [4.996, 2.734, 12.004], [3.791, 2.579, 10.939], [3.577, 0.885, 5.731], [1.064, 0.681, 10.536], [7.574, 2.817, 11.277], [9.35, 8.546, 12.105], [8.545, 7.534, 8.116], [6.932, 5.568, 21.703], [5.435, 4.032, 19.367], [1.68, 6.687, 22.0], [1.898, 6.845, 19.718], [3.25, 9.598, 17.939], [8.682, 1.435, 22.001], [4.759, 9.656, 13.231], [6.93, 8.094, 21.511], [3.391, 1.845, 17.76], [3.43, 4.103, 23.1], [3.422, 2.846, 21.516], [5.18, 8.059, 23.462], [1.68, 1.438, 22.001], [6.893, 6.55, 17.9], [5.182, 6.685, 21.994], [3.43, 9.352, 23.097], [1.683, 5.253, 23.529], [6.92, 1.636, 17.64], [0.268, 4.742, 18.737], [-0.073, 8.093, 21.513], [6.902, 8.008, 19.36], [8.634, 0.091, 16.685], [1.624, 0.405, 18.112], [5.184, 5.251, 23.523], [-0.072, 2.844, 21.518], [0.372, 2.18, 17.66], [5.13, 5.566, 18.097], [5.181, 1.436, 21.999], [8.681, 2.808, 23.471], [1.678, 8.06, 23.469], [5.18, 10.5, 23.526], [1.682, 10.502, 23.527], [3.43, 0.321, 21.707], [6.93, 2.844, 21.515], [1.601, 7.58, 16.321], [6.992, 2.604, 19.4], [3.608, 2.944, 19.445], [-0.246, 2.99, 19.409], [3.412, 8.254, 19.451], [10.047, 1.015, 15.474], [3.692, 7.072, 17.662], [-0.07, 9.349, 23.098], [6.931, 9.348, 23.096], [8.681, 10.498, 23.528], [4.819, 2.089, 15.347], [-0.237, 7.093, 17.844], [5.086, 6.824, 19.878], [6.725, 2.846, 15.562], [8.689, 7.079, 19.92], [6.931, 0.319, 21.709], [1.578, 6.019, 17.751], [0.186, 2.912, 15.793], [8.68, 8.057, 23.466], [-0.366, 8.493, 19.192], [1.695, 1.895, 19.824], [6.932, 4.102, 23.096], [5.116, 1.572, 19.836], [8.68, 5.251, 23.525], [5.357, 9.286, 19.152], [-0.069, 4.1, 23.102], [-0.126, 10.035, 17.768], [5.18, 2.811, 23.467], [2.529, 8.854, 14.305], [-0.069, 0.317, 21.708], [-0.067, 5.566, 21.709], [1.679, 2.81, 23.473], [8.683, 6.685, 21.996], [3.422, 8.096, 21.513], [8.732, 1.605, 19.903], [3.43, 5.57, 21.708], [6.79, 3.553, 13.737], [8.368, 3.983, 19.078], [7.326, 0.928, 15.266], [8.817, 9.182, 15.44], [8.176, 9.285, 18.493], [5.08, 0.38, 17.688], [6.928, 9.82, 13.813], [0.772, 4.925, 12.577], [8.817, 5.484, 17.698], [5.521, 4.336, 16.561], [4.358, 7.268, 14.994], [0.43, 9.628, 14.724], [3.972, 7.938, 13.3], [3.22, 8.523, 16.166], [3.188, 4.548, 18.235], [8.753, 3.766, 16.14], [4.728, 9.821, 15.875], [2.577, 6.914, 12.398], [9.028, 0.968, 10.136], [1.51, 9.453, 19.596], [2.019, 10.358, 16.077], [3.382, 3.475, 16.183], [1.342, 4.623, 16.286], [3.383, 0.656, 14.456]]}, "run_times": ["melt and quench of 2 cells with the learned potential PET-MAD, 64 runs (166 atoms): 3,004 to 6,030 s each on 4 vCPUs (AMD EPYC).", "r²SCAN relaxation, 127 runs (166 atoms): 113 to 1,209 s each on 16 vCPUs (AMD EPYC, Intel Xeon).", "HSE06 single point, 4 runs (166 atoms): 428 to 587 s each on 16 vCPUs (AMD EPYC)."]}